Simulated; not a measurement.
{"formula": "BaCu2Sb2", "space_group": "I4/mmm", "property": "Mössbauer parameters", "of": {"nucleus": "121Sb"}, "method": {"name": "r²SCAN", "program": "dft", "known_error": "In our tests its isomer shifts missed 16 measured ones by 0.5 mm/s on average, and its quadrupole couplings missed 83 measured ones of various elements, three of them Sb's, by 10% in the median."}, "notes": ["The parameters are for atoms at rest. Velocities are for the γ ray of 37.13 keV. The coupling is eQVzz, for the ground level's tabulated quadrupole moment Q of −543 mb (Stone, IAEA, INDC(NDS)-0833, 2021).", "The isomer shift is against InSb, from the density at the nucleus by a straight line that is fitted to the measured shifts of 16 sites. In our tests that line put InSb itself at +0.47 mm/s, and not at zero. How well it ranks similar crystals hasn't been tested.", "Spin–orbit coupling is left out, which can move the gradients at and beside Sb. In our tests it moved some heavy elements' by next to nothing, and Bi's in Bi₂Se₃ by over half.", "The remaining notes are on the crystal's structure and ground state.", "A crystal with this formula and space group has been made, but this one began from another, predicted structure, and needn't have the same arrangement of atoms."], "caution": "The crystal's structure or ground state is in some doubt; see the notes after the results.", "values": {"sites": {"Sb": {"isomer_shift_mm_per_s": 0.48, "quadrupole_coupling_mm_per_s": -11.88, "Vzz_1e21_V_per_m2": 27.1, "asymmetry": 0, "Vzz_axis": "along c"}}}, "structure": {"cell": {"a": 4.619, "c": 11.357}, "sites": [["Ba", "2a", 0, 0, 0], ["Cu", "4d", 0, 0.5, 0.25], ["Sb", "4e", 0, 0, 0.3636]], "relaxed_in": "r²SCAN", "starting_structure": "a calculated one from the Open Quantum Materials Database"}, "ground_state": {"method": "r²SCAN", "program": "dft", "energy_above_hull_meV_per_atom": 36, "magnetic_order": "none"}, "notes_on_the_results": {"notes": ["By Löwdin's projections, Sb's valence shell holds 1.63 s and 3.83 p electrons, of which the p orbital along the axis of Vzz holds 1.07 electrons, and the two across it 1.38 each on average. These counts move charge from anions to cations, so they compare only between sites with like neighbours, and to about 0.03 electron. In our tests such counts followed large changes of a gradient, but not always those of about 10%. In a few test crystals an s electron was worth about −19 mm/s of shift, and a p electron +1.", "The remaining notes are on the crystal's structure and ground state.", "The crystal lies 36 meV per atom above another structure of this formula, one built by analogy with a form of BaNi₂As₂, in space group C2/m.", "Another structure of this formula, one from the Materials Project in space group P4/nmm, lies 33 meV per atom below the crystal."]}, "run_times": {"this_property": ["r²SCAN single point with electric field gradients (5 atoms, 3,888 k-points): 18 s on 16 vCPUs (Intel Xeon).", "r²SCAN single point with electric field gradients (5 atoms, 1,600 k-points): 34 s on 4 vCPUs (Intel Xeon).", "r²SCAN single point (5 atoms, 864 k-points): 26 s on 4 vCPUs (Intel Xeon).", "Together these used 8.8 vCPU-minutes."]}}